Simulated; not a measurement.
{"property": "how strain changes a point defect's energies", "host": "fcc Al", "formula": "Al", "defect": "Sn on a site of Al", "symbol": "Sn_Al", "method": "Plane-wave PAW DFT, in a supercell of 108 sites with 8×8×8 k-points, Methfessel–Paxton smearing of 0.2 eV and the defect's own symmetry, at 0 K and without vibrations, dispersion or spin–orbit coupling. It started on that site and was rattled and relaxed, and no other site was searched. PBEsol relaxed the atoms to 0.005 eV/Å without strain, and to 0.01 at each strain of the series. r²SCAN and RPBE each moved the atoms again, without strain. Each method has its own lattice and elastic constants, and its cutoff's middle is 390 eV in PBEsol, 450 eV in r²SCAN and 390 eV in RPBE. Each relaxed cell was searched for lower electronic states of that symmetry. A strained one starts from the unstrained structure and magnetic order, so another form may come lower under strain. Dipoles come from the stress less the perfect supercell's, averaged over the defect's own symmetry.", "known_error": "On about 4×4×4 k-points the main method (PBEsol, or RPBE in Fe, Co and Ni) missed 63 measured volumes of solutes and vacancies in elemental metals by just over 25% of their mean size on average, with every clear sign right, which narrowly fails a mark that was set beforehand. It was worst in iron and for both vacancies that were checked, whose contractions came out about twice the measured ones. No compound was checked. The series' departures from straight lines depend on the k-mesh, and are unsure.", "definitions": "Strain and stress are positive in tension. The conventional cell's a lies along x and its b in the plane of x and y, and tensors are listed as xx, yy, zz, yz, xz and xy. The elastic dipole is minus the formation energy's slope in the strain, with the atoms' chemical potentials fixed. The relaxation volume is that energy's slope in the pressure, where 1 Å³ is 6.24 meV/GPa. It's the crystal's change of volume at a fixed number of sites. An atom's listed neighbours are only its nearest, and may leave out bonds that are over about a tenth longer. Under biaxial strain the crystal is a film on the named plane with a free face, and under uniaxial stress a bar along the named direction with free sides, both by linear elasticity.", "notes": [], "host_crystal": {"space_group": "Fm-3m", "a_b_c_Å": {"PBEsol": [4.015, 4.015, 4.015], "r²SCAN": [3.994, 3.994, 3.994], "RPBE": [4.065, 4.065, 4.065]}, "volume_per_atom_Å3": {"PBEsol": 16.18, "r²SCAN": 15.93, "RPBE": 16.8}, "bulk_modulus_GPa": {"PBEsol": 82, "r²SCAN": 92, "RPBE": 76}, "elastic_constants_in_PBEsol_GPa": {"C11": 118, "C12": 64, "C44": 36}}, "structure_in_PBEsol": {"point_group_within_0.04_Å": "m-3m", "in_words": "One Sn has 12 Al at 2.92 Å, and lies on a site of Al, which in the perfect crystal has 12 neighbours at a mean 2.84 Å.", "nearest_atoms_Å": ["Sn 0.00 0.00 0.00", "Al 2.07 2.07 0.00", "Al 2.07 0.00 2.07", "Al 2.07 0.00 -2.07", "Al -2.07 2.07 0.00", "Al -2.07 -2.07 0.00", "Al 0.00 -2.07 -2.07", "Al -2.07 0.00 2.07", "Al 0.00 2.07 2.07", "Al 0.00 -2.07 2.07", "Al 2.07 -2.07 0.00", "Al -2.07 0.00 -2.07", "Al 0.00 2.07 -2.07"]}, "Bader_charges_and_volumes_in_PBEsol": "Sn -0.99 e and 25.3 Å³", "elastic_dipole_eV": {"PBEsol": [5.7, 5.7, 5.7, 0.0, 0.0, 0.0], "r²SCAN": [6.3, 6.3, 6.3, 0.0, 0.0, 0.0], "RPBE": [5.9, 5.9, 5.9, 0.0, 0.0, 0.0]}, "relaxation_volume_Å3": {"PBEsol": 11.1, "r²SCAN": 11.0, "RPBE": 12.6}, "slopes_of_the_formation_energy": {"meV_per_%_of_biaxial_strain": {"(1 1 1)": {"PBEsol": -64, "r²SCAN": -75, "RPBE": -64}}, "meV_per_%_of_strain_under_uniaxial_stress": {"[1 0 0]": {"PBEsol": -17, "r²SCAN": -22, "RPBE": -17}}}, "agreement_of_the_methods": "Each of the defect's volumes and slopes has 3 methods. Of the 3 that aren't close to zero, they agree on every sign, and their range is a median 15% of the largest size.", "series_in_PBEsol": {"hydrostatic_pressure": {"volume_change_%": [-1.5, 0.0, 1.5], "pressure_GPa": [1.28, 0.0, -1.19], "defect": {"change_in_formation_energy_meV": [87, 0, -84], "mean_distance_from_Sn_to_its_12_nearest_Al_Å": [2.907, 2.922, 2.937]}}, "biaxial_strain_on_(1 1 1)": {"strain_%": [-2.0, -1.0, 0.0, 1.0, 2.0], "stress_GPa": [-3.16, -1.48, 0.0, 1.28, 2.36], "volume_change_per_unit_strain": 1.12, "defect": {"change_in_formation_energy_meV": [131, 64, 0, -62, -124], "mean_distance_from_Sn_to_its_12_nearest_Al_Å": [2.9, 2.911, 2.922, 2.934, 2.947]}}, "uniaxial_stress_along_[1 0 0]": {"strain_%": [-1.0, 0.0, 1.0], "stress_GPa": [-0.74, 0.0, 0.73], "volume_change_per_unit_strain": 0.3, "defect": {"change_in_formation_energy_meV": [17, 0, -17], "mean_distance_from_Sn_to_its_12_nearest_Al_Å": [2.919, 2.922, 2.925]}}}, "run_times": ["PBEsol relaxation, in the DFT code (108 atoms): 16 s on 16 vCPUs (AMD EPYC).", "PBEsol relaxation and search for lower states of the perfect supercell, in the DFT code (108 atoms): 41 s on 16 vCPUs (AMD EPYC).", "PBEsol relaxation and search for lower states, in the DFT code (108 atoms): 74 s on 16 vCPUs (AMD EPYC).", "PBEsol relaxations and searches for lower states under strain of the perfect supercell, in the DFT code, 3 runs (108 atoms): 75 to 304 s each on 16 vCPUs (AMD EPYC).", "PBEsol relaxations and searches for lower states under strain, in the DFT code, 3 runs (108 atoms): 130 to 693 s each on 16 vCPUs (AMD EPYC).", "r²SCAN relaxation and search for lower states of the perfect supercell, in the DFT code (108 atoms): 57 s on 16 vCPUs (AMD EPYC).", "r²SCAN relaxation and search for lower states, in the DFT code (108 atoms): 168 s on 16 vCPUs (Intel Xeon).", "RPBE relaxation and search for lower states of the perfect supercell, in the DFT code (108 atoms): 39 s on 16 vCPUs (AMD EPYC).", "RPBE relaxation and search for lower states, in the DFT code (108 atoms): 98 s on 16 vCPUs (AMD EPYC)."]}